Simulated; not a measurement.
{"formula": "CrNi2Rh3", "space_group": "Cmmm", "property": "magnetocrystalline anisotropy and orbital moments", "method": {"name": "r²SCAN with spin–orbit coupling, in the projected form, by second variation, summed by tetrahedra", "program": "dft", "known_error": "On 20 ferromagnetic metals in our tests, given their measured structures and orders, it had the measured easy direction for 16 and the anisotropy constant within a factor of two for 10, but another order can reverse its sign. r²SCAN has no unique form for spins that can tilt. On 60 random magnets with small cells, in the DFT code but with smearing, older PAW data and coarser k-meshes, the spin–orbit part in its multicollinear form, which we trust less, differed from the projected form's by a median of 21%, and had the other sign for 6. In the projected form, second variation came within 10% of self-consistent runs for 56 of the 58 of those that had both."}, "notes": ["The anisotropy is for 0 K, and includes the dipolar energy. We haven't tested the orbital moments against measurements.", "The remaining notes are on the crystal's structure and ground state.", "r²SCAN puts the magnetic metals Cr, Fe and Co too low in energy beside many of their compounds, so one that has been made can seem unstable, most of all where that element is among its competing phases.", "r²SCAN can give a metal moments that are too large, or that the real one lacks, and can choose the wrong order."], "structure": {"cell": {"a": 3.768, "b": 11.302, "c": 7.168}, "sites": [["Cr", "4i", 0, 0.3415, 0], ["Ni", "2a", 0, 0, 0], ["Ni", "2d", 0, 0, 0.5], ["Ni", "4j", 0, 0.3286, 0.5], ["Rh", "4l", 0, 0.5, 0.2554], ["Rh", "8n", 0, 0.1663, 0.2491]], "relaxed_in": "r²SCAN", "starting_structure": "a calculated one from the Alexandria database"}, "values": {"anisotropy_constant_MJ_per_m3": 1.27, "anisotropy_energy_meV_per_magnetic_atom": 0.2, "easy_axis": "c", "hard_axis": "b", "direction_is_clear_of_the_k_point_error": true, "spin_magnetisation_T": 0.09, "orbital_moments_μB": {"spins along c": {"Cr": 0.002, "Ni1": 0.056, "Ni2": 0.074, "Ni3": 0.082, "Rh1": 0.057, "Rh2": 0.051}, "spins along a": {"Cr": 0.012, "Ni1": 0.043, "Ni2": 0.059, "Ni3": 0.058, "Rh1": 0.06, "Rh2": 0.053}}}, "ground_state": {"method": "r²SCAN", "program": "dft", "energy_above_hull_meV_per_atom": 71, "magnetic_order": "ferrimagnetic"}, "notes_on_the_results": {"notes": ["In the calculated order, spins are opposed in all of the Cr–Ni1 pairs at 2.60 Å and in none of the Ni2–Ni3 pairs at 2.70 Å. An element's sites are numbered as they come in the structure. The real crystal's pattern can be another.", "Spin–orbit coupling is added to the collinear state by second variation. In r²SCAN the spin moments within atomic spheres are Cr −2.60, Ni1 0.73, Ni2 0.95, Ni3 0.97, Rh1 0.64, Rh2 0.54 μB. The magnetic atoms are taken to be those of Cr, Ni1, Ni2 and Ni3.", "The easiest direction is c. Spins along a cost 0.201 meV per magnetic atom more, and along b, the hardest, 0.238. The barrier between the first two is K = 1.27 MJ/m³, to within about 0.05 from the k-points and how they are summed.", "In meV per magnetic atom, the energy along a less that along c is made of +0.228 from spin–orbit coupling in second variation with smearing, +0.003 from removing the smearing and −0.030 from the dipolar fields between the atoms (without a sample's shape). Half the change in each element's spin–orbit energy is Cr +0.009, Ni +0.102, Rh +0.120. That splits what two elements cause together equally between them, and would add up to the first part if second order were exact.", "Orbital moments are means over a site's atoms, projected on orthogonalised (Löwdin) atomic orbitals, in second variation, and positive where parallel to the atom's spin.", "The anisotropy field 2|K|/M would be 37.2 T and the hardness 14.73, but no field, magnetic hardness or energy product is given as a value where μ₀M is under 0.2 T.", "The dipolar part is summed over the spin density of the run without spin–orbit coupling. It leaves out each atom's field on itself, taking an atom to be all the points that lie nearest to it.", "In its projected form, r²SCAN sees the spin density only along the direction that is being tested, so a tilt of the spins away from that direction has no exchange field.", "The finest k-mesh has 8,100 points. The directions' energies are summed on it by tetrahedra, which have no smearing but converge more slowly with the k-mesh. The density, the spin and orbital moments and the elements' shares have a Gaussian smearing of 0.1 eV. The PAW data and the cutoff, of 528 eV, are the defaults of the DFT code."]}, "run_times": {"this_property": ["r²SCAN single point (12 atoms, 300 k-points, spin-polarised): 35 s on 8 vCPUs (Intel Xeon).", "NumPy and SciPy, dipolar sum over the spin density: 8 s on 8 vCPUs (Intel Xeon).", "r²SCAN single point with force-theorem magnetic anisotropy, continued from the converged state, 2 runs (12 atoms, 300 k-points, spin-polarised): 4.6 min (2,400-point k-mesh for the non-self-consistent bands) and 8.4 min (8,100-point k-mesh for the non-self-consistent bands) on 8 vCPUs (Intel Xeon).", "Together these used 1.8 vCPU-hours."]}}